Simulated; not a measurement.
{"formula": "C12H30CdI10N6O6", "space_group": "P-1", "property": "orbital make-up of the electronic states", "method": {"name": "r²SCAN+rVV10, with Löwdin's projections of the states", "program": "our DFT code", "known_error": "In our tests on 61 crystals, our DFT code and VASP agreed within 0.05 eV on a centre and 1 point on a share nine times in ten, but another choice of orbitals often changes a share by 10 to 60% of itself, and typically moves a centre by 0.1 eV, or by 0.3 for an early metal's d and 0.7 for a metal's p."}, "notes": ["Our DFT code projects the states on free atoms' orbitals, made orthogonal by Löwdin's method, and our own script averages over energy, so counts and shares are approximate.", "A shell's centre is the mean energy of the middle 80% of its filled states, over all its element's atoms, and its marks are the means around their 10% and 90% points. Its count includes its share of the bonds, so a formally empty shell has one too.", "In our tests against measurement (in arXiv:1505.05245 and arXiv:2007.11150), r²SCAN put the d states of Zn and Cd 1.6 to 3.2 eV too high.", "Energies are from the valence-band top, and states are counted down to −12 eV, or −17 for Cd 4d. A shell may have gaps between its marks, so its centre is a mean and needn't be a level. Weight in a distant band can pull a mark far out, and the centre too.", "The shares of the highest filled and the lowest empty state are means over any states that are degenerate with them. Those within 0.3 eV can differ, since a flatter band nearby can outweigh that state.", "The rest of the states lies in shells that aren't named, such as most elements' outer s, or in no orbital, as between the atoms. Most metals' empty p shells aren't projected on, so their neighbours' counts and shares take in part of that weight.", "These states are calculated without spin–orbit coupling, which would split I 5p.", "The remaining notes are on the crystal's structure and ground state.", "With spin–orbit coupling a gap in r²SCAN+rVV10 is usually too narrow, so it needn't be nearer the real one than the gap without."], "caution": "Some of these results are doubtful; see the notes after them.", "values": {"filled_shells": {"N 2p": {"electrons_per_atom": 4.1, "centre_eV": -6.39, "lower_mark_eV": -10.4, "upper_mark_eV": -2.0}, "H 1s": {"electrons_per_atom": 0.6, "centre_eV": -6.45, "lower_mark_eV": -10.1, "upper_mark_eV": -4.2}, "Cd 4d": {"electrons_per_atom": 10.0, "centre_eV": -7.19, "lower_mark_eV": -8.6, "upper_mark_eV": -5.4}, "C 2p": {"electrons_per_atom": 2.5, "centre_eV": -5.72, "lower_mark_eV": -8.3, "upper_mark_eV": -3.8}, "O 2p": {"electrons_per_atom": 4.8, "centre_eV": -4.23, "lower_mark_eV": -8.4, "upper_mark_eV": -1.8}, "I 5p": {"electrons_per_atom": 5.1, "centre_eV": -1.55, "lower_mark_eV": -3.8, "upper_mark_eV": -0.3}}, "shares_within_0.3_eV_of_the_valence_band_top_percent": {"I 5p": 98, "the rest": 1}, "shares_within_0.3_eV_of_the_conduction_band_bottom_percent": {"I 5p": 94, "the rest": 6}, "shares_of_the_highest_filled_state_percent": {"I 5p": 98, "the rest": 1}, "shares_of_the_lowest_empty_state_percent": {"I 5p": 94, "the rest": 6}}, "structure": {"cell": {"a": 7.461, "b": 11.9, "c": 12.228, "alpha": 65.61, "beta": 82.36, "gamma": 72.14}, "sites": [["N", "2i", 0.0352, 0.7233, 0.2661], ["N", "2i", 0.1402, 0.8271, 0.8166], ["N", "2i", 0.4995, 0.1073, 0.0504], ["H", "2i", 0.0588, 0.637, 0.3359], ["H", "2i", 0.057, 0.6161, 0.8713], ["H", "2i", -0.0323, 0.3954, 0.9778], ["H", "2i", 0.1365, 0.7409, 0.2013], ["H", "2i", 0.1685, 0.3284, 0.0701], ["H", "2i", 0.1582, 0.9157, 0.7912], ["H", "2i", 0.2296, 0.3086, 0.5758], ["H", "2i", 0.2197, 0.7685, 0.777], ["H", "2i", 0.2211, 0.1632, 0.572], ["H", "2i", 0.2863, 0.2638, 0.8722], ["H", "2i", 0.3919, 0.1593, 0.6602], ["H", "2i", 0.3593, 0.1145, 0.0612], ["H", "2i", 0.4302, 0.3691, 0.8355], ["H", "2i", 0.409, 0.957, 0.8827], ["H", "2i", 0.4774, 0.26, 0.7666], ["Cd", "1a", 0, 0, 0], ["C", "2i", 0.0067, 0.7934, 0.8953], ["C", "2i", 0.0189, 0.3367, 0.0697], ["C", "2i", 0.1151, 0.1827, 0.7333], ["C", "2i", 0.2472, 0.2068, 0.6294], ["C", "2i", 0.4344, 0.8225, 0.0527], ["C", "2i", 0.4292, 0.2722, 0.8504], ["O", "2i", 0.0964, 0.1331, 0.0568], ["O", "2i", 0.1488, 0.0725, 0.8182], ["O", "2i", 0.2612, 0.8324, 0.0705], ["I", "1e", 0.5, 0.5, 0], ["I", "1h", 0.5, 0.5, 0.5], ["I", "2i", 0.1357, 0.5827, 0.6091], ["I", "2i", 0.2188, 0.8728, 0.4559], ["I", "2i", 0.3108, 0.1049, 0.3486], ["I", "2i", 0.3768, 0.3958, 0.2501]], "relaxed_in": "r²SCAN+rVV10", "starting_structure": "a measured one from the Crystallography Open Database"}, "ground_state": {"method": "r²SCAN+rVV10", "program": "our DFT code", "energy_above_hull_meV_per_atom": 126, "magnetic_order": "none"}, "notes_on_the_results": {"notes": ["What a shell has below the lowest energy that is counted, as in the 2s bands of N, O and F, is left out, so its count can be short. That limit may run through a band here, so the marks and centres of N 2p and H 1s may depend on it.", "The remaining notes are on the crystal's structure and ground state.", "The ground state's band edges weren't searched for again with spin–orbit coupling, so its gap with that may be too wide.", "In our tests on crystals of molecules, so narrow a gap in r²SCAN+rVV10 was typically 25 to 40% narrower than HSE06's, which may itself be too narrow."]}, "run_times": {"this_property": ["Our DFT code, r²SCAN+rVV10 single point with density of states (65 atoms, 36 k-points, 240-point k-mesh for the density of states): 3.4 min on 16 vCPUs (AMD EPYC)."]}}